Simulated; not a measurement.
{"formula": "TlAc2OsO8", "space_group": "P-1", "property": "effective masses", "method": {"name": "r²SCAN without spin–orbit coupling or phonons, as the bare bands' conductivity masses, averaged over each edge's carriers at 300 K", "program": "The DFT code and BoltzTraP2 26.3.1"}, "notes": ["A carrier's mass is the harmonic mean over directions.", "The distance to the next band is the least at one k-point, among the states within 0.1 eV of the edge.", "Spin–orbit coupling on its heavy atoms can change the masses markedly.", "The moments are held in their order, which a real crystal may have lost at 300 K. Another order, even of nearly the same energy, can halve or double a heavy mass.", "The remaining notes are on the crystal's structure and ground state.", "The magnetic orders were compared without spin–orbit coupling, which is strong on Os, and can change which is lowest.", "r²SCAN can choose the wrong magnetic order, or give one to a crystal that really has none."], "caution": "Some of these results are doubtful; see the notes after them.", "values": {"electron_mass_mₑ": 2.6, "electron_masses_by_direction_mₑ": {"at 3° from a": 1.2, "at 5° from the normal to the ac plane": 3.4, "at 4° from the normal to the ab plane": 17}, "electron_density_of_states_mass_mₑ": 2.4, "effective_density_of_conduction_states_at_300_K_per_cm3": 9.5e+19, "distance_to_the_next_conduction_band_of_its_spin_eV": 0.18, "hole_mass_mₑ": 7.0, "hole_masses_by_direction_mₑ": {"at 4° from [1−10]": 4.0, "at 20° from [110]": 9.7, "at 14° from c": 14}, "hole_density_of_states_mass_mₑ": 7.0, "effective_density_of_valence_states_at_300_K_per_cm3": 4.6e+20, "distance_to_the_next_valence_band_of_its_spin_eV": 1.16}, "structure": {"cell": {"a": 4.662, "b": 5.197, "c": 7.607, "alpha": 90.32, "beta": 95.42, "gamma": 93.06}, "sites": [["Tl", "1a", 0, 0, 0], ["Ac", "2i", 0.3793, 0.4854, 0.7289], ["Os", "1b", 0, 0, 0.5], ["O", "2i", 0.1498, 0.7076, 0.3894], ["O", "2i", 0.2144, 0.942, 0.7254], ["O", "2i", 0.2698, 0.3164, 0.0288], ["O", "2i", 0.2944, 0.2079, 0.4395]], "relaxed_in": "r²SCAN", "starting_structure": "a calculated one from the Alexandria database"}, "ground_state": {"method": "r²SCAN", "program": "dft", "energy_above_hull_meV_per_atom": 47, "magnetic_order": "antiferromagnetic"}, "notes_on_the_results": {"notes": ["The gap of these bands, 0.35 eV, is well under HSE06's, 1.42, but HSE06 can overstate the gaps of such compounds, so either may be the nearer.", "The real crystal may be a metal, without these band edges.", "The magnetic cell is twice as large as the crystal's primitive cell. That folds the bands, so the next band can be the same one, brought from another wavevector.", "The remaining notes are on the crystal's structure and ground state.", "Without a U, the gap in r²SCAN of a compound with moments on an open d shell can be several times too narrow."], "on_the_method": {"known_error": "We have no test on magnets or on bands as narrow as its holes', whose masses depend strongly on the functional, and whose real carriers often hop as small polarons."}}, "run_times": {"this_property": ["r²SCAN single point with band energies, 6 runs (24 atoms, 112 k-points, spin-polarised): from 50 s (bands at 20 k-points) to 1.9 min (bands at 320 k-points) on 16 vCPUs (AMD EPYC), summing to 8.4 min.", "BoltzTraP2, band interpolation and Boltzmann transport (24 atoms, 8 bands, 344 irreducible k-points): 8 s on 4 vCPUs (AMD EPYC).", "Together these used 2.2 vCPU-hours."]}}